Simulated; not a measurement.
{"formula": "Na3Sb", "space_group": "P6_3/mmc", "property": "the gap in a hybrid whose exact exchange follows the crystal's screening at every distance", "method": {"name": "a range-separated dielectric-dependent hybrid, starting from the crystal as relaxed in r²SCAN+rVV10", "program": "dft", "run_in": "DD-RSH-CAM with spin–orbit coupling", "in_general": "DD-RSH-CAM (Chen et al., 2018, Phys. Rev. Materials 2, 073803) has full exact exchange at short range, and at long range a share 1/ε∞, by r²SCAN. Elements beyond Ni bring spin–orbit coupling, except beside some lanthanides. Zero-point motion is omitted. On 37 semiconductors without O or Cu, at measured cells, its mean error was 0.16 eV, and plain HSE06's 0.22. Many oxides' gaps are 0.5 to 1 eV too wide. The DFT code gives the permittivity, the screening and the levels. Our own scripts fit the range, and find the band edges, taking levels between the k-mesh's points from a like hybrid of shorter range."}, "values": {"band_gap_by_DD-RSH-CAM_in_eV": 1.18, "excess_of_the_least_direct_gap_over_the_band_gap_by_DD-RSH-CAM_in_eV": 0, "electronic_permittivity_by_r²SCAN": 7.1, "inverse_range_of_the_screening_in_Å⁻¹": 0.97}, "structure": {"cell": {"a": 5.305, "c": 9.436}, "sites": [["Na", "2b", 0, 0, 0.25], ["Na", "4f", "1/3", "2/3", 0.5832], ["Sb", "2c", "1/3", "2/3", 0.25]], "relaxed_in": "r²SCAN+rVV10", "starting_structure": "a measured one from the Crystallography Open Database"}, "notes_on_the_results": {"notes": ["The DFT code calculated the crystal as relaxed in r²SCAN+rVV10, with no atom moved, and made its orbitals self-consistent in the dielectric-dependent hybrid DD-RSH-CAM. Here its share of exact exchange falls from 100% at short range to 14.1% at long range, and the rest is PBE's. The share is half way down when two electrons are 0.49 Å apart.", "The share at long range is the inverse of the electronic permittivity, which by perturbation theory in r²SCAN is 7.10, the mean of the principal values 7.00, 7.15 and 7.15.", "The inverse range, μ = 0.97 Å⁻¹, is fitted to the screening, as calculated at 942 wavevectors in the random-phase approximation on r²SCAN's bands.", "Band gap in DD-RSH-CAM, with spin–orbit coupling: 1.18 eV, direct, at Γ. Without the coupling the band gap is 1.37 eV."]}, "run_times": {"this_calculation": ["r²SCAN DFPT permittivity and Born charges with their ground state (8 atoms, 144 k-points, 405-point k-mesh for the density and further k-points of its own for the field's response): 28 s on 16 vCPUs (AMD EPYC).", "RPA@r²SCAN dielectric matrix at one q-point with its ground state (8 atoms, 4 k-points, 959 empty bands, 150 eV screening cutoff): 12 s on 16 vCPUs (Intel Xeon).", "DD-RSH-CAM single point (8 atoms, 75 k-points): 31 s on 16 vCPUs (Intel Xeon).", "DD-RSH-CAM's screened stand-in single point with band energies (8 atoms, 75 k-points, bands at 3 k-points): 66 s on 16 vCPUs (Intel Xeon).", "r²SCAN+SOC single point with band energies (8 atoms, 75 k-points, with a search for the band edges over many further k-points): 4 s on 16 vCPUs (AMD EPYC).", "DD-RSH-CAM+SOC single point (8 atoms, 75 k-points): 4.7 min on 16 vCPUs (Intel Xeon).", "Together these used 1.9 vCPU-hours."]}}